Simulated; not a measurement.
{"formula": "NaBiPo2", "space_group": "R-3m", "property": "electric field gradients and quadrupole couplings", "method": {"name": "r²SCAN+rVV10", "program": "dft", "known_error": "In our tests on 74 crystals, 83 quadrupole couplings of various elements lay typically 10% from the measured ones, and within 25% four times in five, though small ones can be far off."}, "notes": ["The gradients are for atoms at rest. Vzz is the tensor's principal value of largest size. A coupling is the size of eQVzz/h, for the isotope's tabulated quadrupole moment Q (Stone, IAEA, INDC(NDS)-0833, 2021, and for Bi arXiv:2503.19488). The gradients are calculated with harder PAW data than usual, which can change the gradients at elements other than Bi by about a tenth.", "Spin–orbit coupling is left out, which can move the gradients at and beside Bi and Po. In our tests it moved some heavy elements' by next to nothing, and Bi's in Bi₂Se₃ by over half.", "The remaining notes are on the crystal's structure and ground state.", "Nearly all the compounds of Po from which the hull is built are copies of like elements' compounds, so a missing competing phase is likelier than usual.", "Without spin–orbit coupling, the gap in r²SCAN+rVV10 of a compound of Pb, Bi or Po can be far wider than the real one, as it is in PbTe and Bi₂Te₃.", "With spin–orbit coupling a gap in r²SCAN+rVV10 is usually too narrow, so it needn't be nearer the real one than the gap without."], "values": {"sites": {"Na": {"Vzz_1e21_V_per_m2": -0.087, "asymmetry": 0.0, "isotope": "23Na", "quadrupole_coupling_size_MHz": 0.22, "highest_NQR_line_MHz": 0.11}, "Bi": {"Vzz_1e21_V_per_m2": 1.8, "asymmetry": 0.0, "Vzz_axis": "along c", "isotope": "209Bi", "quadrupole_coupling_size_MHz": 18.4, "highest_NQR_line_MHz": 3.06}, "Po": {"Vzz_1e21_V_per_m2": -1.27, "asymmetry": 0.0}}}, "structure": {"cell": {"a": 4.563, "c": 23.024}, "sites": [["Na", "3a", 0, 0, 0], ["Bi", "3b", 0, 0, 0.5], ["Po", "6c", 0, 0, 0.2472]], "relaxed_in": "r²SCAN+rVV10", "starting_structure": "a guess, made by putting other elements into another crystal's structure, with its cell estimated from like compounds, by learned potentials and a fit to DFT's volumes"}, "ground_state": {"method": "r²SCAN+rVV10", "program": "dft", "energy_above_hull_meV_per_atom": 0, "magnetic_order": "none"}, "notes_on_the_results": {"notes": ["By Löwdin's projections, Bi's p orbital along the axis of Vzz holds 0.86 electrons, and the two across it 0.87 each on average. These counts move charge from anions to cations, so they compare only between sites with like neighbours, and to about 0.03 electron. In our tests an imbalance of under 0.2 electron followed the gradient poorly.", "The remaining notes are on the crystal's structure and ground state.", "Spin–orbit coupling takes the ground state's density of states at the Fermi level from 0.00 to 0.06 per eV per atom."]}, "run_times": {"this_property": ["r²SCAN+rVV10 single point with electric field gradients (4 atoms, 256 k-points, 800 eV cutoff): 31 s on 4 vCPUs (Intel Xeon).", "r²SCAN+rVV10 single point (4 atoms, 256 k-points): 17 s on 4 vCPUs (Intel Xeon).", "Together these used 3.2 vCPU-minutes."]}}